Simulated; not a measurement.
{"formula": "CaSe", "space_group": "Fm-3m", "property": "the electronic and static permittivities, Born charges and optical vibrations at Γ", "method": {"name": "the dielectric response, starting from the crystal as relaxed in PBE+D3", "program": "our DFT code", "run_in": "PBE+D3", "as_run": ["Our DFT code calculated the response to a field and the vibrations at Γ by perturbation theory in PBE+D3, for the relaxed crystal. The k-mesh may be coarse for the vibrations. It wasn't refined further, since a small error in their forces would change the static permittivity by under 4%."], "by_quantity": ["birefringence: PBE+D3, of the electrons alone, at long wavelengths; in size", "refractive index: PBE+D3, of the electrons alone, at long wavelengths"], "in_general": "Perturbation theory gives the electronic permittivity and, except in most magnets, the Born charges. Where it can't take the ground state's functional, another stands in. Harmonic vibrations give the ions' part. Against measurements, r²SCAN's electronic permittivity was typically 5% off (HSE06's 2%), at worst 31% high or 66% low, and the top frequency 3%. Across 120 crystals, r²SCAN's static permittivity was typically 4% off below 20, and 21% above. Our DFT code gives the electrons' response and force constants. A repeat uses VASP. Our own scripts take slopes where runs give only forces or Berry phases, impose symmetry and sum rules, find the modes, and apply Gonze and Lee's formulas."}, "caution": "Some of these results are doubtful; see the notes after them.", "structure": {"cell": {"a": 5.87}, "sites": [["Ca", "4a", 0, 0, 0], ["Se", "4b", 0.5, 0.5, 0.5]], "relaxed_in": "PBE+D3", "starting_structure": "a measured one from the Crystallography Open Database"}, "values": {"electronic_permittivity": 5.73, "static_permittivity": 11.6, "refractive_index": 2.394, "birefringence": 0, "lowest_optical_vibration_at_Γ_in_cm⁻¹": 186, "highest_vibration_at_Γ_without_the_longitudinal_shift_in_cm⁻¹": 186, "highest_vibration_at_Γ_with_the_longitudinal_shift_in_cm⁻¹": 265}, "notes_on_the_results": {"notes": ["Our DFT code calculated the response to a field and the vibrations at Γ by perturbation theory in PBE+D3, for the relaxed crystal. The k-mesh may be coarse for the vibrations. It wasn't refined further, since a small error in their forces would change the static permittivity by under 4%.", "Electronic permittivity ε∞, with the ions held: 5.73. Well below the gap and above the vibrations, the mean gives a refractive index of 2.394.", "Born charges in e, as means over directions: Ca +2.36, Se −2.36.", "Static permittivity, with the ions free and the cell held: 11.6. The ions' part comes from the vibration at 186 cm⁻¹, whose kinetic energy is 66% Ca and 34% Se.", "Optical vibrations at Γ, without the longitudinal shift, in cm⁻¹: 186* (×3). Those marked * are infrared-active. With the field that a long polar wave brings, the highest frequency in any direction is 265 cm⁻¹."]}, "run_times": {"this_calculation": ["Our DFT code, PBE+D3 DFPT Γ-point phonons, permittivity and Born charges with their ground state (2 atoms, 7×7×7 k-mesh, 8×8×8 k-mesh for the field's response in a reduced basis): 9 s on 4 vCPUs (Intel Xeon)."]}}